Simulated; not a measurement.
{"formula": "LaIn2Ge", "space_group": "P4mm", "property": "relaxed structure and formation energy", "method": {"name": "r²SCAN", "program": "dft", "known_error": "On alloys and other crystals with few anions or none in our tests, it missed measured formation enthalpies by 0.05 eV per atom and volumes by 1.5% on average. Its competing phases and elements may have used any of our builds. Put on one zero, their energies agreed within 0.13 meV per atom in nine of ten, but about one magnetic run in fifty ended in another state."}, "notes": ["A learned potential took the relaxation's first steps, and DFT finished it. No distortion of lower symmetry was looked for, except any that an order of spins or orbitals brings, so the crystal may be unstable against one.", "The hull is built from a list of measured and predicted phases of these elements, in the same method. Most of those were relaxed by a learned potential and then loosely by DFT, which in a few left the potential's cell as it was.", "The states at the Fermi level are averaged over about 0.1 eV.", "The formation energy is relative to double hcp La, tetragonal In and diamond Ge."], "caution": "Some of these results are doubtful; see the notes after them.", "values": {"formation_energy_eV_per_atom": -0.581, "energy_above_hull_meV_per_atom": 8, "cohesive_energy_eV_per_atom": 3.73, "band_gap_eV": 0.0, "states_at_fermi_level_per_eV_per_atom": 0.31, "unenhanced_sommerfeld_coefficient_mJ_per_K2_per_mol_of_atoms": 0.72, "density_g_per_cm3": 6.98, "volume_Å3_per_atom": 26.25, "magnetic_order": "none", "dimensions_of_bonding": 3, "is_polar": true, "nearest_neighbours_Å": {"In–Ge": 2.98, "La–Ge": 3.19}, "neighbours": {"La": "4 Ge at 3.19 Å and 8 In (4 at 3.44 and 4 at 3.64 Å) [distorted cuboctahedron]", "In": "2 Ge at 2.98 Å, 4 In at 3.06 Å and 4 La (2 at 3.44 and 2 at 3.64 Å)", "Ge": "4 In at 2.98 Å and 4 La at 3.19 Å"}, "lowest_mixture_of_other_formulas": [{"formula": "LaIn3", "space_group": "P6_3/mmc", "share_of_atoms": 0.667, "formation_energy_eV_per_atom": -0.598, "structure_is_by_analogy": true}, {"formula": "La6Ge11", "space_group": "P2_1/c", "share_of_atoms": 0.236, "formation_energy_eV_per_atom": -0.808, "structure_is_from": "the Materials Project"}, {"formula": "Ge", "share_of_atoms": 0.097}], "energy_above_that_mixture_meV_per_atom": 8}, "structure": {"cell": {"a": 4.333, "c": 5.593}, "sites": [["La", "1a", 0, 0, 0], ["In", "2c", 0.5, 0, 0.4766], ["Ge", "1b", 0.5, 0.5, 0.8412]], "relaxed_in": "r²SCAN", "before_relaxation": {"source": "a guess, made by putting other elements into another crystal's structure, and relaxing or resizing it with learned potentials", "space_group": "P4mm", "cell": {"a": 4.306, "c": 5.575}, "sites": [["La", "1a", 0, 0, 0], ["In", "2c", 0.5, 0, 0.4784], ["Ge", "1b", 0.5, 0.5, 0.8428]]}}, "notes_on_the_results": {"notes": ["Learned potentials relaxed some other structures of this formula and put them higher, and DFT didn't calculate them, so one may still be lower. The nearest is in space group P4/mmm, and is estimated to lie about 45 meV per atom higher.", "The relaxed crystal is itself among the listed phases, one built by analogy with a form of LaIn₂Pb.", "No lower state came from starting with parallel or opposed spins."]}, "run_times": {"relaxation_and_ground_state": ["The learned potential PET-MAD, first guess at the structure, which DFT may not use (4 atoms): 11 s on 4 vCPUs (AMD EPYC).", "r²SCAN single point, 9 runs: from 6 s (4 atoms, 288 k-points, light settings) to 18 s (8 atoms, 144 k-points, spin-polarised, light settings) on 4 vCPUs (AMD EPYC), summing to 1.8 min.", "r²SCAN relaxation (4 atoms, 360 k-points, 5 steps): 13 s on 4 vCPUs (AMD EPYC).", "r²SCAN relaxation (4 atoms, 1,936 k-points, 5 steps): 9 s on 16 vCPUs (AMD EPYC).", "r²SCAN single point with band energies (4 atoms, 567 k-points, bands at 207 k-points): 15 s on 4 vCPUs (AMD EPYC).", "Together these used 12 vCPU-minutes."]}}